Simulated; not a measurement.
{"formula": "Zr3Al", "space_group": "Pmmn", "property": "orbital make-up of the electronic states", "method": {"name": "r²SCAN, with Löwdin's projections of the states", "program": "our DFT code", "known_error": "In our tests on 61 crystals, our DFT code and VASP agreed within 0.05 eV on a centre and 1 point on a share nine times in ten, but another choice of orbitals often changes a share by 10 to 60% of itself, and typically moves a centre by 0.1 eV, or by 0.3 for an early metal's d and 0.7 for a metal's p."}, "notes": ["Our DFT code projects the states on free atoms' orbitals, made orthogonal by Löwdin's method, and our own script averages over energy, so counts and shares are approximate.", "A shell's centre is the mean energy of the middle 80% of its filled states, over all its element's atoms, and its marks are the means around their 10% and 90% points. Its count includes its share of the bonds, so a formally empty shell has one too.", "Energies are from the Fermi level, and states are counted down to −17 eV. A shell may have gaps between its marks, so its centre is a mean and needn't be a level. Weight in a distant band can pull a mark far out, and the centre too.", "Densities of states are of both spins, and are converged to about 5%, except beside narrow peaks and in dips. Those at the Fermi level are averaged over about 0.1 eV, so beside a steep edge they take in its tail.", "The rest of the states lies in shells that aren't named, such as most elements' outer s, or in no orbital, as between the atoms. Most metals' empty p shells aren't projected on, so their neighbours' counts and shares take in part of that weight."], "structure": {"origin_choice": 2, "cell": {"a": 5.081, "b": 6.042, "c": 5.535}, "sites": [["Zr", "2a", 0.25, 0.25, 0.1344], ["Zr", "4e", 0.25, 0.001, 0.6609], ["Al", "2b", 0.25, 0.75, 0.17]], "relaxed_in": "r²SCAN", "starting_structure": "a calculated one from the Alexandria database"}, "values": {"filled_shells": {"Zr 4d": {"electrons_per_atom": 3.1, "centre_eV": -1.47, "lower_mark_eV": -3.5, "upper_mark_eV": -0.3}, "Al 3p": {"electrons_per_atom": 2.4, "centre_eV": -2.27, "lower_mark_eV": -3.7, "upper_mark_eV": -0.8}}, "states_at_the_fermi_level_per_eV_per_atom": 0.78, "mean_states_per_eV_per_atom_in_ranges_from_the_fermi_level": {"−1.5 to 0 eV": 1.05, "−0.3 to 0 eV": 0.77, "0 to 0.3 eV": 0.86, "0 to 1.5 eV": 0.93}, "shares_at_the_fermi_level_percent": {"Zr 4d": 81, "Al 3p": 10, "the rest": 9}, "states_at_the_fermi_level_per_eV_per_atom_of_its_element": {"Zr 4d": 0.84, "Al 3p": 0.31}}, "ground_state": {"method": "r²SCAN", "program": "our DFT code", "energy_above_hull_meV_per_atom": 39, "magnetic_order": "none"}, "notes_on_the_results": {"notes": ["Within 1.5 eV of the Fermi level the density of states, per eV and atom and averaged over about 0.1 eV, is highest (1.31) at −0.40 eV. Within 1.5 eV of the Fermi level it is lowest (0.69) at +0.35 eV.", "The remaining notes are on the crystal's structure and ground state.", "The crystal lies 39 meV per atom above another structure of this formula, one from the Materials Project in space group Pm-3m."]}, "run_times": {"this_property": ["Our DFT code, r²SCAN single point with density of states (8 atoms, 294 k-points, 1,716-point k-mesh for the density of states): 14 s on 16 vCPUs (Intel Xeon)."]}}